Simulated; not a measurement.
{"formula": "Mn3O4", "space_group": "I4_1/amd", "property": "band gap", "method": {"name": "HSE06, without phonons or spin–orbit coupling", "program": "dft", "known_error": "In our tests on 44 magnetic insulators of 3d metals, HSE06 missed the measured gap, mostly an edge of absorption, by 0.7 eV on average, and was usually too wide."}, "notes": ["HSE06's band edges were sought on its k-mesh, at points where the ground state's bands lie at or near their edges, and where its own levels pointed to a narrower gap. So a place that symmetry doesn't fix is usually taken from those bands, and is only rough.", "Excitations within a partly filled d shell can absorb light far below this gap.", "Coordinates of k are in the reciprocal axes of the conventional cell.", "The remaining notes are on the crystal's structure and ground state.", "r²SCAN+U can choose the wrong magnetic order, or give one to a crystal that really has none."], "caution": "The crystal's structure or ground state is in some doubt; see the notes after the results.", "values": {"band_gap_eV": 2.77, "gap_type": "indirect, but nearly direct", "valence_top_at": "near k = (0.38, 0.34, 0.49)", "conduction_bottom_at": "near k = (0.5, 0.5, 0.36)", "least_direct_gap_eV": 2.79, "least_direct_gap_at": "near k = (0.5, 0.5, 0.36)", "sizes_of_the_largest_moments_within_atomic_spheres_μB": {"Mn": 4.05}}, "measured": ["Measured: ordered moment 3.64 μB (hausmannite, for Mn, 4.7 K, octahedral B site).", "Measured: ordered moment 3.17 μB (hausmannite, for Mn, 29 K, octahedral B' site).", "Measured: ordered moment 3.78 μB (hausmannite, for Mn, 29 K, tetrahedral A site)."], "structure": {"origin_choice": 2, "cell": {"a": 5.78, "c": 9.48}, "sites": [["Mn", "4a", 0, 0.75, 0.125], ["Mn", "8d", 0, 0, 0.5], ["O", "16h", 0, 0.0277, 0.258]], "relaxed_in": "r²SCAN+U (U = 1.7 eV on Mn)", "starting_structure": "a measured one from the Crystallography Open Database"}, "ground_state": {"method": "r²SCAN+U", "program": "dft", "energy_above_hull_meV_per_atom": 0, "band_gap_eV": 1.44, "magnetic_order": "antiferromagnetic"}, "notes_on_the_results": {"notes": ["At their nearest, the two edges' k-points lie 0.24 Å⁻¹ apart.", "The remaining notes are on the crystal's structure and ground state.", "In its magnetic order, a distortion strains the crystal by up to 0.4% and shifts atoms by up to 0.02 Å, which is averaged out in the structure that is given."]}, "run_times": {"this_property": ["HSE06 single point with band energies (14 atoms, 4×4×4 k-mesh, bands at 4 k-points, spin-polarised): 8.5 min on 16 vCPUs (Intel Xeon)."]}}